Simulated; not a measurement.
{"formula": "AlAsBr6", "space_group": "C2/m", "property": "electric field gradients and quadrupole couplings", "method": {"name": "r²SCAN+rVV10", "program": "dft", "known_error": "In our tests on 74 crystals, 83 quadrupole couplings of various elements lay typically 10% from the measured ones, and within 25% four times in five, though small ones can be far off."}, "notes": ["The gradients are for atoms at rest. Vzz is the tensor's principal value of largest size. A coupling is the size of eQVzz/h, for the isotope's tabulated quadrupole moment Q (Stone, IAEA, INDC(NDS)-0833, 2021). A site's number counts its element's sites in the structure's order.", "The remaining notes are on the crystal's structure and ground state.", "In a crystal of molecules, the gap in r²SCAN+rVV10 was typically 35 to 45% narrower than by G₀W₀ in our tests."], "caution": "The crystal's structure or ground state is in some doubt; see the notes after the results.", "values": {"sites": {"Al": {"Vzz_1e21_V_per_m2": -1.7, "asymmetry": 0.22, "isotope": "27Al", "quadrupole_coupling_size_MHz": 6.04, "highest_NQR_line_MHz": 1.79}, "As": {"Vzz_1e21_V_per_m2": 17.2, "asymmetry": 0.8, "isotope": "75As", "quadrupole_coupling_size_MHz": 130, "highest_NQR_line_MHz": 71.4}, "Br1": {"Vzz_1e21_V_per_m2": 23.9, "asymmetry": 0.01, "Vzz_axis": "towards a neighbouring Al", "isotope": "79Br", "quadrupole_coupling_size_MHz": 178, "highest_NQR_line_MHz": 89.1}, "Br2": {"Vzz_1e21_V_per_m2": 30.0, "asymmetry": 0.01, "Vzz_axis": "towards a neighbouring Al", "isotope": "79Br", "quadrupole_coupling_size_MHz": 224, "highest_NQR_line_MHz": 112}, "Br3": {"Vzz_1e21_V_per_m2": 54.9, "asymmetry": 0.18, "Vzz_axis": "towards a neighbouring As", "isotope": "79Br", "quadrupole_coupling_size_MHz": 409, "highest_NQR_line_MHz": 206}, "Br4": {"Vzz_1e21_V_per_m2": -27.3, "asymmetry": 0.41, "Vzz_axis": "at 89° to its shortest bond (to Al)", "isotope": "79Br", "quadrupole_coupling_size_MHz": 204, "highest_NQR_line_MHz": 105}}}, "structure": {"cell": {"a": 14.166, "b": 11.915, "c": 6.631, "beta": 113.87}, "sites": [["Al", "4i", 0.2015, 0, 0.3564], ["As", "4g", 0, 0.2048, 0], ["Br", "4i", 0.1506, 0, 0.9771], ["Br", "4i", 0.3738, 0, 0.5458], ["Br", "8j", 0.1097, 0.3295, 0.9317], ["Br", "8j", 0.1262, 0.1594, 0.4421]], "relaxed_in": "r²SCAN+rVV10", "starting_structure": "a guess, made by putting other elements into another crystal's structure, and relaxing or resizing it with learned potentials"}, "ground_state": {"method": "r²SCAN+rVV10", "program": "dft", "energy_above_hull_meV_per_atom": 3, "magnetic_order": "none"}, "notes_on_the_results": {"notes": ["By Löwdin's projections, Br2's p orbital along the axis of Vzz holds 1.61 electrons, and the two across it 1.89 each on average; Br3's p orbital along the axis of Vzz holds 1.37 electrons, and the two across it 1.90 each on average; Br4's p orbital along the axis of Vzz holds 1.92 electrons, and the two across it 1.67 each on average. These counts move charge from anions to cations, so they compare only between sites with like neighbours, and to about 0.03 electron. In our tests such counts followed large changes of a gradient, but not always those of about 10%.", "The remaining notes are on the crystal's structure and ground state.", "Learned potentials relaxed some other structures of this formula and put them higher, and DFT didn't calculate them, so one may still be lower."]}, "run_times": {"this_property": ["r²SCAN+rVV10 single point with electric field gradients (16 atoms, 90 k-points): 13 s on 16 vCPUs (Intel Xeon).", "r²SCAN+rVV10 single point (16 atoms, 90 k-points): 15 s on 16 vCPUs (Intel Xeon).", "Together these used 7.5 vCPU-minutes."]}}